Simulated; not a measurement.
{"formula": "MgZn3O4", "space_group": "Cm", "property": "thermal expansion", "method": {"name": "the quasi-harmonic approximation to first order (Grüneisen's relation), by finite displacements in r²SCAN", "program": "The DFT code for the forces and stresses, with our own scripts for the phonons and their sums", "known_error": "In our test of r²SCAN on 31 insulators without moments, mostly simple and all bonded in three dimensions, the mean coefficient near 300 K was typically 9% from the measured one, and nine in ten were within 20%, while the seven whose axes were compared, all uniaxial, were typically 1 × 10⁻⁶/K off along an axis and 4 at worst, which a crystal that expands more may exceed."}, "notes": ["The phonons are frozen waves at 10 special wavevectors, in supercells of up to 32 atoms, with the crystal pulled and pushed by up to 0.8%.", "The modes and the stiffness are kept as at 0 K, so above 300 K a real crystal's coefficient usually rises further than these do.", "The full quasi-harmonic approximation, which lets the crystal soften as it swells and here, as a simplification, takes each frequency as a straight line in the strain, tends to overshoot in insulators.", "The listed modes are at the volume of 0 K, and their Grüneisen parameters are for pressure from all sides. A single mode's is less sure than a group's, above all at a low frequency.", "Left out are defects, melting and other changes of phase, and any anharmonicity beyond the modes' shift with strain.", "A mean coefficient is over the directions, and at one temperature unless a range is named. The bulk moduli are Reuss's bound. Those at 0 and 300 K are the static lattice's at those temperatures' volumes, so they have only the softening that comes from swelling. The modes are grouped by frequency, and their Grüneisen parameters are weighted by heat capacity. Those, the thermal pressures and any compliances are at the volume of 0 K with zero-point motion, and the mean coefficient is the thermal pressure over three times the modulus there.", "Wavevectors q are in the reciprocal axes of the conventional cell.", "The remaining notes are on the crystal's structure and ground state.", "The gap of an oxide of Zn, Cd, In or tetravalent Sn in r²SCAN is often half the real one."], "caution": "Some of these results are doubtful; see the notes after them.", "structure": {"cell": {"a": 11.784, "b": 3.25, "c": 5.609, "beta": 118.43}, "sites": [["Mg", "2a", 0, 0, 0], ["Zn", "2a", 0.2474, 0, 0.9094], ["Zn", "2a", 0.4985, 0, 0.495], ["Zn", "2a", 0.7481, 0, 0.4147], ["O", "2a", 0.0565, 0, 0.7219], ["O", "2a", 0.3064, 0, 0.3042], ["O", "2a", 0.5571, 0, 0.2204], ["O", "2a", 0.8096, 0, 0.8084]], "relaxed_in": "r²SCAN", "starting_structure": "a calculated one from the Materials Project"}, "values": {"mean_linear_expansion_at_300_K_1e-6_per_K": 4.3, "expansion_by_axis_at_300_K_1e-6_per_K": {"a": 3.3, "b": 4.8, "c": 5.6}, "principal_expansions_at_300_K_1e-6_per_K": [2.6, 4.8, 5.6], "mean_linear_expansion_by_temperature_1e-6_per_K": {"100 K": null, "200 K": 2.5, "300 K": 4.3, "400 K": 5.3, "500 K": 5.8, "700 K": 6.3, "1000 K": 6.6, "1300 K": 6.7}, "mean_linear_expansion_from_300_to_1000_K_1e-6_per_K": 6.0, "fully_quasi_harmonic_expansion_at_300_K_1e-6_per_K": 4.4, "mean_gruneisen_parameter_at_300_K": 0.66, "mean_frequency_by_third_of_the_modes_cm-1": {"lowest": 130, "middle": 355, "highest": 525}, "gruneisen_parameter_by_third_of_the_modes": {"lowest": -0.4, "middle": 1.3, "highest": 1.5}, "part_of_mean_expansion_by_third_of_the_modes_1e-6_per_K": {"lowest": -1.1, "middle": 2.9, "highest": 2.6}, "thermal_pressure_at_300_K_MPa_per_K": 1.8, "zero_point_swelling_percent_of_volume": 0.76, "volume_at_300_K_Å3_per_atom": 11.91, "density_at_300_K_g_per_cm3": 4.96, "static_bulk_modulus_GPa": 143, "bulk_modulus_at_0_K_GPa": 139, "bulk_modulus_at_300_K_GPa": 139, "heat_capacity_at_constant_pressure_at_300_K_J_per_K_mol_atoms": 19.6, "specific_heat_at_300_K_J_per_g_K": 0.552, "calculated_wavevectors": [{"at": "q = (1/2, 0, −1/4)", "percent_of_zone": 6.2, "modes_as_cm-1_and_gruneisen_parameter": [[48, -1.3], [49, -1.2], [102, 0.8], [106, -0.9], [112, -0.9], [115, -0.8], [136, -0.1], [154, 0.0], [170, -0.68], [244, 1.02], [310, 0.9], [321, 1.05], [392, 1.88], [404, 2.05], [427, 1.99], [442, 1.95], [443, 1.7], [470, 1.74], [496, 1.64], [536, 1.25], [544, 1.28], [545, 1.85], [555, 1.24], [615, 1.21]]}, {"at": "q = (1, 0, −1/4)", "percent_of_zone": 6.2, "modes_as_cm-1_and_gruneisen_parameter": [[76, -0.9], [90, -0.1], [91, -1.3], [107, -0.9], [116, -0.4], [125, 0.1], [159, 0.9], [172, -0.58], [189, 0.5], [225, 1.02], [284, 0.79], [313, 1.09], [407, 1.9], [407, 2.07], [416, 2.03], [432, 1.78], [448, 1.9], [481, 1.67], [500, 1.61], [523, 1.36], [545, 1.85], [547, 1.18], [572, 1.16], [600, 1.23]]}, {"at": "q = (1/2, 0, 1/4)", "percent_of_zone": 6.2, "modes_as_cm-1_and_gruneisen_parameter": [[76, -0.9], [90, -0.1], [91, -1.2], [107, -0.9], [115, -0.4], [126, 0.0], [160, 0.8], [172, -0.57], [188, 0.47], [223, 0.98], [287, 0.89], [313, 1.01], [408, 2.06], [410, 1.88], [416, 2.03], [428, 1.8], [448, 1.89], [481, 1.6], [496, 1.69], [526, 1.38], [545, 1.85], [547, 1.17], [568, 1.18], [606, 1.21]]}, {"at": "q = (0, 0, 1/4)", "percent_of_zone": 6.2, "modes_as_cm-1_and_gruneisen_parameter": [[48, -1.2], [50, -1.2], [102, 0.9], [106, -0.9], [110, -0.9], [115, -0.8], [139, -0.1], [153, -0.1], [169, -0.7], [243, 1.02], [310, 0.99], [322, 0.99], [394, 1.82], [404, 2.04], [427, 1.99], [440, 1.69], [442, 1.94], [465, 1.68], [496, 1.78], [535, 1.26], [545, 1.85], [546, 1.26], [553, 1.23], [620, 1.2]]}, {"at": "q = (1/4, 1/4, −1/4)", "percent_of_zone": 12.5, "modes_as_cm-1_and_gruneisen_parameter": [[73, -1.5], [84, -0.4], [113, -1.1], [117, -1.1], [136, -0.6], [152, 0.0], [163, 0.7], [172, 0.32], [237, 0.86], [272, 0.47], [305, 0.97], [325, 1.08], [394, 1.9], [419, 1.92], [432, 1.85], [467, 1.69], [475, 1.71], [490, 1.65], [499, 1.65], [520, 1.42], [526, 1.73], [539, 1.28], [548, 1.33], [606, 1.3]]}, {"at": "q = (3/4, 1/4, −1/4)", "percent_of_zone": 12.5, "modes_as_cm-1_and_gruneisen_parameter": [[85, -1.1], [86, -1.1], [114, -0.9], [129, -0.6], [141, -0.1], [155, 0.0], [169, 0.3], [181, 0.65], [230, 1.0], [273, 0.49], [293, 0.87], [322, 1.08], [404, 1.89], [423, 1.93], [440, 1.78], [459, 1.65], [472, 1.71], [482, 1.68], [499, 1.76], [522, 1.53], [528, 1.51], [543, 1.33], [553, 1.31], [601, 1.31]]}, {"at": "q = (3/4, 1/4, 1/4)", "percent_of_zone": 12.5, "modes_as_cm-1_and_gruneisen_parameter": [[102, -0.8], [118, -0.4], [119, -0.4], [126, -0.2], [139, -0.2], [143, 0.0], [186, 0.32], [191, 0.58], [222, 1.14], [271, 0.56], [285, 0.79], [314, 1.06], [422, 1.86], [425, 1.92], [438, 1.77], [453, 1.71], [473, 1.69], [482, 1.62], [499, 1.68], [513, 1.48], [528, 1.68], [553, 1.29], [564, 1.24], [589, 1.36]]}, {"at": "q = (1/4, 1/4, 1/4)", "percent_of_zone": 12.5, "modes_as_cm-1_and_gruneisen_parameter": [[86, -1.2], [86, -1.2], [113, -1.0], [129, -0.7], [142, -0.1], [159, 0.1], [166, 0.2], [181, 0.69], [229, 0.95], [271, 0.51], [298, 0.98], [318, 1.07], [409, 1.84], [422, 1.95], [439, 1.73], [456, 1.74], [474, 1.66], [478, 1.64], [503, 1.8], [523, 1.51], [528, 1.47], [541, 1.33], [555, 1.34], [599, 1.3]]}, {"at": "q = (0, 1/2, 1/4)", "percent_of_zone": 12.5, "modes_as_cm-1_and_gruneisen_parameter": [[104, -1.2], [116, -0.7], [126, -0.6], [134, -0.3], [139, -0.4], [160, -0.1], [181, -0.13], [198, 0.22], [241, 1.09], [296, 0.78], [301, 0.96], [380, 1.0], [417, 1.82], [438, 1.76], [454, 1.81], [463, 1.67], [467, 1.64], [499, 1.76], [503, 1.58], [512, 1.71], [530, 1.4], [540, 1.33], [554, 1.37], [559, 1.45]]}, {"at": "q = (1/2, 1/2, −1/4)", "percent_of_zone": 12.5, "modes_as_cm-1_and_gruneisen_parameter": [[104, -1.2], [116, -0.7], [126, -0.5], [132, -0.4], [143, -0.3], [158, -0.1], [182, -0.15], [198, 0.23], [241, 1.09], [296, 0.78], [301, 0.96], [380, 0.99], [417, 1.81], [437, 1.8], [452, 1.79], [463, 1.72], [472, 1.56], [496, 1.71], [503, 1.65], [512, 1.71], [532, 1.42], [539, 1.31], [554, 1.41], [559, 1.42]]}]}, "ground_state": {"method": "r²SCAN", "program": "dft", "energy_above_hull_meV_per_atom": 25, "magnetic_order": "none"}, "notes_on_the_results": {"notes": ["As a check, a set that samples the zone more coarsely (5 special wavevectors, in supercells of up to 32 atoms) gives a mean coefficient of 4.2 × 10⁻⁶/K and a mean Grüneisen parameter of 0.64, both at 300 K. In one direction the two sets' coefficients differ by up to 0.7 × 10⁻⁶/K. Both sets were chosen by the learned potentials PET-OMAD and PET-MAD, which give 3.7 and 4.4 × 10⁻⁶/K for the mean coefficient at 300 K, on structures that the potentials relaxed and DFT didn't.", "At 100 K these wavevectors give a mean coefficient of −0.3 × 10⁻⁶/K, which may be far off and isn't counted as a result, since they stand poorly for the lowest modes.", "In the coarser set of wavevectors, the Grüneisen parameters of the groups of modes differ by up to 0.06, and their mean frequencies by up to 1%.", "Modes with a negative Grüneisen parameter, which stiffen as the crystal swells, take 1.3 × 10⁻⁶/K from the mean coefficient, which is 24% of what the rest adds. In the coarser set that share is 26%. They lie at 105 cm⁻¹ on average, with 78% of their kinetic energy on Zn.", "In so low a symmetry the expansion's principal directions needn't be the cell's axes. That of the lowest coefficient lies at 28° to a, 90° to b and 90° to c, and that of the highest at 62° to a, 90° to b and 0° to c. At the rate that holds at 300 K, β changes by +0.07° for each 1000 K.", "In DFT the crystal has no imaginary mode at the wavevectors that were calculated for these numbers, near the volume that zero-point motion gives it. It is stable throughout the zone in the learned potentials PET-OMAD, PET-MAD and PET-OMat, on structures that the potentials relaxed and DFT didn't.", "A separate calculation of its harmonic spectrum, by frozen waves, found no imaginary mode at its own wavevectors."]}, "run_times": {"this_property": ["The learned potential PET-OMAD, relaxation, and quasi-harmonic phonons in supercells (8-atom unit cell): 53 s on 4 vCPUs (Intel Xeon).", "The learned potential PET-MAD, relaxation, and quasi-harmonic phonons in supercells (8-atom unit cell): 2.8 min on 4 vCPUs (Intel Xeon).", "The learned potential PET-OMat, relaxation, and quasi-harmonic phonons in supercells (8-atom unit cell): 59 s on 4 vCPUs (Intel Xeon).", "r²SCAN single point, 37 runs (8 atoms, 240 k-points): 7 to 18 s each on 4 vCPUs, summing to 6.2 min.", "r²SCAN single point, 23 runs (8 atoms, 240 k-points): 18 to 24 s each on 4 vCPUs (Intel Xeon), summing to 8.0 min.", "r²SCAN single point, 2504 runs: from 9 s (16 atoms, 128 k-points, 532 eV cutoff) to 77 s (32 atoms, 75 k-points) on 16 vCPUs (Intel Xeon), summing to 22 h.", "Together these used 347 vCPU-hours."]}}